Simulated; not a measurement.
{"material": "amorphous Si₆₇La₂₀Al₁₃ oxide", "nominal_atomic_percent": {"Al": 4.59, "La": 7.05, "O": 64.73, "Si": 23.63}, "how_its_cells_were_made": "The learned potential PET-MAD-S 1.6 cooled 6 melts of about 102 atoms (starting temperature 3900 to 4100 K) at 86 to 91 K/ps, with its pressure corrected to DFT's, to 45% of their starting temperature, and then to 300 K in a few ps. VASP, in r²SCAN+rVV10 without spin, then relaxed each glass's atoms and volume at 0 K. Springs kept the hot anions from pairing. So fast a quench leaves more disorder than a real glass has, and the composition may really crystallise or unmix.", "cell": "Number 6 of 6. One cell's values scatter about the glass's.", "atoms_in_the_cell": {"Al": 5, "La": 7, "O": 66, "Si": 24}, "structure": {"method": "A learned potential's quench, last relaxed in r²SCAN+rVV10 by our DFT code.", "cubic_cell_side_angstrom": 11.397, "positions_angstrom": {"Al": [[0.11, 1.41, 5.97], [1.31, 6.47, 9.14], [2.74, 1.88, 7.31], [3.54, 2.48, 4.21], [6.38, 8.92, 7.03]], "La": [[11.03, 7.22, 4.1], [4.71, 6.72, 9.11], [5.61, 9.52, 0.51], [9.32, 9.74, 6.04], [5.77, 2.64, 6.98], [4.47, 4.03, 1.22], [4.29, 7.91, 3.55]], "O": [[9.01, 7.35, 9.03], [1.83, 3.07, 10.1], [4.02, 10.09, 2.09], [10.66, 10.75, 0.46], [7.15, 5.05, 3.02], [6.9, 9.58, 5.48], [2.46, 7.8, 8.91], [3.7, 2.85, 8.42], [0.14, 9.17, 5.26], [2.38, 9.85, 3.96], [3.17, 1.03, 3.33], [4.76, 9.32, 7.45], [10.92, 4.96, 1.08], [3.23, 4.07, 3.45], [10.9, 2.87, 5.39], [6.59, 8.1, 10.0], [8.4, 9.78, 1.53], [5.18, 5.06, 7.34], [11.16, 0.17, 9.47], [1.65, 0.57, 11.24], [7.86, 2.83, 4.15], [8.7, 9.68, 10.38], [9.47, 5.07, 7.57], [3.8, 8.5, 10.89], [0.09, 2.44, 0.45], [5.77, 0.3, 0.01], [3.04, 10.34, 9.11], [7.8, 2.97, 7.77], [8.6, 4.43, 9.85], [6.54, 2.08, 1.88], [6.42, 8.84, 2.81], [2.94, 2.62, 5.79], [0.99, 1.68, 7.57], [2.84, 2.61, 1.02], [0.2, 7.29, 1.95], [1.03, 6.4, 10.84], [10.28, 0.59, 7.01], [9.5, 4.87, 4.3], [6.96, 0.32, 3.75], [5.32, 6.45, 1.76], [9.05, 8.62, 3.82], [2.31, 6.65, 4.0], [5.22, 6.6, 5.03], [8.05, 7.18, 1.77], [9.58, 7.49, 6.41], [5.33, 2.49, 4.21], [2.04, 5.41, 1.68], [8.36, 0.64, 0.31], [6.48, 7.19, 7.22], [0.62, 4.79, 3.93], [6.85, 2.69, 10.87], [7.16, 4.93, 5.66], [3.8, 0.51, 7.24], [10.56, 2.93, 2.78], [0.0, 6.72, 8.11], [4.16, 4.6, 10.4], [8.96, 3.33, 0.82], [7.0, 5.09, 0.44], [10.22, 2.67, 8.76], [4.69, 10.61, 4.56], [2.43, 5.21, 8.64], [2.29, 9.87, 6.6], [6.4, 0.59, 6.25], [1.17, 9.48, 10.6], [7.77, 9.43, 7.99], [0.93, 0.25, 5.07]], "Si": [[2.6, 9.03, 9.96], [0.68, 6.12, 0.97], [9.85, 6.66, 7.78], [7.9, 4.45, 4.31], [10.75, 3.79, 4.12], [9.01, 3.76, 8.41], [3.55, 10.89, 3.38], [2.11, 5.22, 3.33], [6.2, 11.0, 5.03], [9.07, 10.56, 0.3], [10.51, 3.43, 1.24], [8.01, 8.58, 9.39], [1.43, 10.14, 5.25], [3.52, 10.36, 7.56], [6.67, 1.91, 3.5], [1.65, 2.18, 0.06], [6.89, 6.06, 1.77], [5.99, 5.95, 6.26], [10.93, 1.28, 8.35], [3.02, 3.93, 9.41], [0.49, 10.94, 10.81], [8.0, 8.62, 2.61], [7.9, 3.9, 11.17], [6.89, 1.33, 0.41]]}}, "density": {"method": "The volume that VASP's r²SCAN+rVV10 gave after the learned potential's quench.", "known_error": "It was 4% from the measured density (root mean square) in 45 oxide glasses and dense films.", "g_per_cm3": 3.18}, "thermal_conductivity": {"method": "Calculated by the harmonic theory of Allen and Feldman, in r²SCAN+rVV10 without spin, by our plane-wave PAW DFT code. That relaxed the cell's atoms again at its volume, to 0.003 eV/Å, and found its force constants by perturbation theory, at 500 eV and Γ. They were interpolated to 4×4×4 wavevectors, with the long-ranged forces of the Born charges. A mode's diffusivity sums its couplings to the others by the heat flux, and we gave that sum's delta function a Gaussian's standard deviation of 1.3 meV, which is four spacings of the lower half of the modes. The modes have Bose–Einstein statistics, and the structure is frozen at every temperature. Anharmonicity, the long free paths of sound waves, any electrons' heat and a film's interfaces are left out.", "known_error": "It usually reads low, and it failed its check on films. For about 55 bulk oxide glasses at room temperature, it gave a median 0.8 of the measured value, and 0.65 to 1.1 for eight in ten. About a quarter of those were measured as diffusivities, which we multiplied by our own heat capacities. For 19 oxide and nitride films the median was 0.8 too, but that range was 0.5 to 1.6, and it predicted the changes between one laboratory's films no better than assuming none. In–Zn and In–Ga–Zn oxides read 0.45 to 0.75, and no oxide of Hf or Zr could be checked. Other temperatures are nearly unchecked, and the cold values can be much lower still, as Si₃N₄'s was at 100 K.", "at_300_k_w_per_m_k": 0.726, "along_x_y_and_z_at_300_k_w_per_m_k": [0.698, 0.786, 0.692], "by_temperature_w_per_m_k": {"100 K": 0.386, "150 K": 0.517, "200 K": 0.608, "250 K": 0.675, "300 K": 0.726, "400 K": 0.796, "500 K": 0.84, "600 K": 0.87}}, "dielectric_response": {"method": "Perturbation theory in r²SCAN+rVV10 by our DFT code, on a shifted 2×2×2 mesh, with the ions' part from the harmonic modes at Γ. One soft mode can dominate that part in a cell.", "known_error": "These weren't themselves checked against measurements. In 356 oxide cells both constants were a median 2% above those of a method in VASP, whose static constant erred by about 25% against measured oxides. That one was 1.6 to 1.8 times too high for five of nine films with much La or Zr, and only 0.4 to 0.6 of the four highest measured constants, those of Nb₂O₅, SrTa₂O₆, LaLuO₃ and a bismuth borate.", "electronic_dielectric_constant": 2.58, "static_dielectric_constant": 7.93, "mean_born_charges_e": {"Al": 2.66, "La": 3.85, "O": -1.79, "Si": 3.25}}, "run_times": ["r²SCAN+rVV10 relaxation, perturbation theory with a field and Allen–Feldman sums in our DFT code (102 atoms): 560 s on 16 vCPUs (AMD EPYC)."]}